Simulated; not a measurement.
{"formula": "Al2Mo3O12", "space_group": "Pbcn", "property": "dielectric response", "method": {"name": "r²SCAN perturbation theory, at 0 K", "program": "dft", "known_error": "In our tests against measurements, in r²SCAN, electronic permittivities under 5, in transition metals' compounds, were typically 10% off (4 crystals), and static ones under 20 were 4% off (85, mostly measured at room temperature)."}, "notes": ["The indices and the reflectance, at normal incidence, hold well below the gap and above the vibrations, and the polarisability is by Clausius and Mossotti's relation. A single permittivity is a mean over directions, and the single index and the reflectance follow from the mean electronic permittivity. The principal indices are listed lowest first, and the birefringence is their spread.", "Tensors have x along a and y in the plane of a and b, and a Born tensor is that of the atom at its site's listed position, with a row for each direction of the field. An element's sites are numbered in the structure's order.", "The listed frequencies are harmonic, at Γ and transverse, with each degenerate set given once. Stability away from Γ wasn't calculated.", "The remaining notes are on the crystal's structure and ground state.", "In a wide-gap oxide of Ti, V, Nb, Ta, Mo or W, the gap in r²SCAN is typically 0 to 15% below the measured edge of absorption, by our tests."], "caution": "Some of these results are doubtful; see the notes after them.", "structure": {"cell": {"a": 12.541, "b": 9.048, "c": 9.13}, "sites": [["Al", "8d", 0.1195, 0.2502, 0.0356], ["Mo", "4c", 0, 0.5242, 0.25], ["Mo", "8d", 0.1452, 0.1019, 0.3799], ["O", "8d", 0.0208, 0.1796, 0.4239], ["O", "8d", 0.0628, 0.3652, 0.8825], ["O", "8d", 0.0965, 0.4102, 0.1667], ["O", "8d", 0.1401, 0.0906, 0.9069], ["O", "8d", 0.1722, 0.1365, 0.1935], ["O", "8d", 0.2439, 0.1802, 0.4929]], "relaxed_in": "r²SCAN", "starting_structure": "a calculated one from the Materials Project"}, "values": {"static_permittivity": 6.59, "electronic_permittivity": 3.04, "ionic_permittivity": 3.55, "refractive_index": 1.74, "principal_refractive_indices": [1.731, 1.745, 1.751], "birefringence": 0.021, "reflectance_below_the_gap": 0.073, "electronic_polarisability_Å3_per_formula_unit": 25.0, "static_permittivity_tensor": [[6.31, 0, 0], [0, 6.74, 0], [0, 0, 6.72]], "electronic_permittivity_tensor": [[2.99, 0, 0], [0, 3.07, 0], [0, 0, 3.05]], "born_charges_e": [{"site": "Al", "mean": 4.42, "tensor": [[4.31, -0.08, -0.51], [0.15, 4.52, 0.27], [-0.22, -0.61, 4.44]]}, {"site": "Mo1", "mean": 3.75, "tensor": [[3.17, 0, 0.21], [0, 4.1, 0], [0.09, 0, 3.97]]}, {"site": "Mo2", "mean": 3.87, "tensor": [[4.03, 0.13, 0.56], [-0.08, 3.79, -0.29], [0.16, -0.42, 3.78]]}, {"site": "O1", "mean": -1.63, "tensor": [[-2.7, 0.82, 0.45], [0.91, -1.27, -0.12], [0.32, -0.16, -0.91]]}, {"site": "O2", "mean": -1.72, "tensor": [[-1.24, 0.58, -0.65], [0.71, -1.76, 1.15], [-0.8, 1.17, -2.18]]}, {"site": "O3", "mean": -1.62, "tensor": [[-1.5, 0.77, 0.59], [0.86, -1.9, -0.72], [0.67, -0.73, -1.46]]}, {"site": "O4", "mean": -1.72, "tensor": [[-0.86, 0.26, 0.17], [0.14, -3.26, -0.78], [0.07, -0.67, -1.03]]}, {"site": "O5", "mean": -1.66, "tensor": [[-0.91, 0.11, 0.02], [0, -0.98, 0.53], [0.12, 0.71, -3.09]]}, {"site": "O6", "mean": -1.82, "tensor": [[-2.71, -0.94, -1.21], [-0.76, -1.2, -0.42], [-1.09, -0.6, -1.54]]}], "infrared_active_frequencies_cm-1": [75, 80, 82, 96, 103, 114, 123, 137, 142, 149, 158, 160, 178, 180, 201, 210, 213, 222, 225, 240, 242, 253, 267, 274, 280, 285, 292, 292, 294, 296, 308, 309, 310, 313, 317, 322, 341, 345, 346, 351, 354, 364, 373, 394, 397, 400, 406, 431, 435, 441, 443, 454, 460, 471, 494, 509, 830, 835, 841, 844, 886, 890, 891, 894, 899, 900, 909, 986, 993, 1004, 1009, 1022, 1040, 1042], "permittivity_that_each_adds": [0.0, 0.06, 0.03, 0.01, 0.0, 0.01, 0.0, 0.0, 0.0, 0.01, 0.03, 0.01, 0.01, 0.05, 0.01, 0.01, 0.0, 0.02, 0.0, 0.01, 0.0, 0.01, 0.06, 0.0, 0.07, 0.01, 0.01, 0.02, 0.01, 0.01, 0.04, 0.06, 0.0, 0.04, 0.01, 0.02, 0.08, 0.01, 0.2, 0.04, 0.05, 0.15, 0.25, 0.02, 0.02, 0.01, 0.28, 0.28, 0.41, 0.28, 0.02, 0.0, 0.0, 0.07, 0.0, 0.01, 0.0, 0.0, 0.0, 0.07, 0.09, 0.17, 0.06, 0.08, 0.0, 0.12, 0.13, 0.0, 0.0, 0.0, 0.0, 0.01, 0.0, 0.0], "other_optical_frequencies_cm-1": [15, 58, 67, 68, 80, 84, 87, 88, 93, 94, 95, 106, 112, 114, 116, 127, 127, 131, 140, 143, 144, 149, 154, 159, 163, 163, 164, 173, 176, 182, 189, 192, 195, 212, 215, 216, 222, 231, 235, 244, 247, 247, 248, 272, 278, 279, 285, 285, 289, 294, 300, 303, 307, 308, 320, 321, 324, 329, 329, 330, 335, 343, 346, 355, 356, 357, 362, 364, 364, 368, 370, 372, 376, 380, 387, 388, 389, 394, 395, 395, 396, 409, 427, 436, 439, 439, 443, 443, 444, 447, 459, 467, 470, 474, 478, 483, 512, 830, 832, 834, 838, 846, 846, 861, 880, 883, 888, 895, 895, 898, 899, 904, 909, 913, 914, 977, 978, 987, 1002, 1002, 1005, 1008, 1023, 1027, 1034, 1035, 1038], "highest_polar_longitudinal_frequency_cm-1": 1044}, "ground_state": {"method": "r²SCAN", "program": "dft", "energy_above_hull_meV_per_atom": 0, "magnetic_order": "none"}, "notes_on_the_results": {"notes": ["Of the 3.55 that the ions add to the mean permittivity, 0.41 comes from the vibration at 435 cm⁻¹ (kinetic energy 67% Al and 26% O). The lowest vibration that adds 0.1 or more is at 346 cm⁻¹ (84% O and 12% Al), and adds 0.20. The polar vibrations' mean frequency, weighted by what each adds and taken over inverse squares, is 374 cm⁻¹. That leaves out those under 114 cm⁻¹, which together add only 0.10.", "The lowest optical vibration's kinetic energy is 92% O, and the highest one's 88% O and 11% Mo.", "The lowest frequency is too near zero to tell whether the crystal would distort, since for such a vibration a real one under 20 cm⁻¹ can't be told from an imaginary one.", "The structure's symmetry forbids piezoelectricity."]}, "run_times": {"this_property": ["r²SCAN DFPT Γ-point phonons, permittivity and Born charges with their ground state (68 atoms, 8 k-points, further k-points of its own for the field's response): 5.5 min on 16 vCPUs (AMD EPYC)."]}}